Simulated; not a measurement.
{"material": "amorphous Ge₉Se₇₅S₁₆", "nominal_atomic_percent": {"Ge": 9.0, "S": 16.0, "Se": 75.0}, "how_its_cells_were_made": "A learned potential (a NEP) cooled 6 melts of about 100 atoms (starting temperature 1200 K) at 0.7 K/ps, under 0.3 GPa, and another, PET-MAD, annealed them. VASP, in r²SCAN+rVV10 without spin, then relaxed each glass's atoms and volume at 0 K. The melts were cooled under a load, which was chosen to bring six trial glasses near their measured densities. So fast a quench leaves more disorder than a real glass has, and the composition may really crystallise or unmix.", "cell": "Number 1 of 6. One cell's values scatter about the glass's.", "atoms_in_the_cell": {"Ge": 9, "S": 16, "Se": 75}, "structure": {"method": "A learned potential's quench, last relaxed in r²SCAN+rVV10 by our DFT code.", "cubic_cell_side_angstrom": 14.461, "positions_angstrom": {"Ge": [[8.75, 13.2, 12.53], [4.93, 5.58, 5.8], [8.97, 3.61, 13.39], [8.55, 4.78, 5.14], [9.16, 1.87, 4.5], [1.96, 6.27, 5.62], [0.21, 10.61, 13.94], [1.86, 9.9, 1.84], [5.58, 2.84, 13.85]], "S": [[5.32, 4.44, 7.69], [10.16, 6.16, 5.89], [7.59, 2.61, 0.35], [0.11, 8.84, 0.86], [13.27, 7.67, 4.56], [7.22, 12.67, 7.66], [11.61, 4.73, 5.97], [4.97, 8.8, 13.03], [5.36, 0.97, 8.28], [13.15, 12.04, 0.33], [2.73, 4.71, 14.27], [0.75, 7.38, 4.03], [11.23, 1.07, 4.85], [11.55, 8.61, 14.05], [9.24, 3.74, 3.28], [14.23, 3.75, 4.1]], "Se": [[9.9, 6.51, 10.27], [10.0, 4.31, 9.29], [0.71, 1.82, 3.58], [11.52, 12.69, 7.51], [4.14, 2.52, 7.43], [10.12, 0.86, 9.96], [5.75, 3.14, 11.53], [7.1, 11.53, 12.87], [10.32, 12.72, 3.23], [6.58, 11.06, 10.64], [5.31, 10.11, 1.52], [5.97, 1.89, 3.18], [10.43, 10.39, 10.97], [5.7, 11.05, 7.46], [7.66, 10.93, 4.3], [8.83, 14.18, 0.23], [14.06, 0.5, 12.9], [8.43, 6.15, 1.51], [13.63, 5.45, 1.0], [10.94, 12.39, 12.02], [14.32, 13.88, 0.49], [2.77, 8.05, 12.95], [8.04, 0.33, 10.9], [1.34, 5.76, 9.32], [13.77, 7.74, 11.95], [2.65, 1.26, 0.85], [3.15, 14.1, 2.46], [9.84, 8.9, 12.69], [2.91, 11.02, 10.84], [4.11, 0.96, 4.18], [3.77, 8.68, 2.54], [12.23, 3.89, 12.24], [4.74, 4.6, 0.71], [14.01, 3.88, 13.78], [4.71, 12.43, 10.23], [6.18, 7.03, 10.01], [8.46, 8.49, 1.27], [7.76, 0.29, 3.43], [0.75, 4.96, 7.23], [13.19, 9.68, 5.56], [6.52, 14.39, 6.55], [1.28, 0.59, 6.95], [11.96, 9.32, 7.58], [14.26, 10.11, 11.65], [8.19, 2.83, 6.45], [10.15, 0.09, 7.75], [9.72, 12.08, 1.09], [3.11, 9.27, 9.29], [1.19, 9.52, 7.92], [10.13, 10.7, 7.24], [0.88, 11.33, 3.48], [10.81, 2.13, 13.01], [4.25, 0.89, 13.65], [13.63, 6.78, 9.9], [7.71, 4.44, 11.51], [0.99, 13.56, 11.55], [2.9, 5.85, 12.37], [10.06, 5.48, 14.37], [12.03, 4.34, 8.16], [3.77, 7.56, 6.46], [2.46, 11.27, 14.42], [6.23, 7.18, 12.42], [14.11, 0.84, 8.6], [3.25, 4.66, 4.4], [5.83, 11.78, 3.09], [1.47, 11.68, 7.04], [6.82, 9.55, 5.95], [6.83, 6.32, 4.59], [8.25, 7.81, 9.22], [10.67, 9.11, 1.65], [11.75, 0.2, 2.91], [2.67, 11.52, 5.04], [13.96, 13.25, 9.76], [14.42, 0.14, 5.02], [12.57, 4.24, 2.72]]}}, "density": {"method": "The volume that VASP's r²SCAN+rVV10 gave after the learned potential's quench.", "known_error": "It was about 4% under the measured density in 32 chalcogenide glasses and films.", "g_per_cm3": 3.89}, "thermal_conductivity": {"method": "Calculated by the harmonic theory of Allen and Feldman, in r²SCAN+rVV10 without spin, by our plane-wave PAW DFT code. That relaxed the cell's atoms again at its volume, to 0.003 eV/Å, and found its force constants by perturbation theory, at 300 eV and Γ. They were interpolated to 4×4×4 wavevectors, with the long-ranged forces of the Born charges. A mode's diffusivity sums its couplings to the others by the heat flux, and we gave that sum's delta function a Gaussian's standard deviation of 0.39 meV, which is four spacings of the lower half of the modes. The modes have Bose–Einstein statistics, and the structure is frozen at every temperature. Anharmonicity, the long free paths of sound waves, any electrons' heat and a film's interfaces are left out.", "known_error": "It usually reads low, and it failed its check on changes. For about 35 chalcogenide glasses and films at room temperature, it gave a median of about 0.75 of the measured value, and 0.6 to 1.15 for eight in ten. Most bulk selenides read about 0.7, as did Ge₂Sb₂Te₅, the best-measured film, while one laboratory's films and two Te-rich glasses mostly read high. It followed the changes among bulk Ge–Ga–Se glasses, but among like tellurides it did worse than assuming none. Other temperatures are unchecked, and many such glasses soften or crystallise below 600 K.", "at_300_k_w_per_m_k": 0.131, "along_x_y_and_z_at_300_k_w_per_m_k": [0.136, 0.119, 0.139], "by_temperature_w_per_m_k": {"100 K": 0.122, "150 K": 0.128, "200 K": 0.13, "250 K": 0.131, "300 K": 0.131, "400 K": 0.132, "500 K": 0.132, "600 K": 0.132}}, "dielectric_response": {"method": "Perturbation theory in r²SCAN+rVV10 by our DFT code, on one shifted k-point, with the ions' part from the harmonic modes at Γ. One soft mode can dominate that part in a cell.", "known_error": "These weren't checked against measurements, and defect levels in a quenched cell's gap can inflate them. In 99 chalcogenide cells the electronic constant was a median 6% above that of a method in VASP, and the static one 9%.", "electronic_dielectric_constant": 6.51, "static_dielectric_constant": 7.8, "mean_born_charges_e": {"Ge": 2.45, "S": -0.68, "Se": -0.15}}, "run_times": ["r²SCAN+rVV10 relaxation, perturbation theory with a field and Allen–Feldman sums in our DFT code (100 atoms): 1,051 s on 16 vCPUs (AMD EPYC)."]}